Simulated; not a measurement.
{"series": "N adatoms on metals' bcc (211) faces", "what_changes": "the substrate's metal", "about": "These values are gathered from the members' own records, and the series may have further members that aren't given here. A pair of members is compared in the methods that have both. The methods disagree on it if two put it in opposite orders, each by more than any stated margin, and it's otherwise too close to tell if one is within that margin. Signs are counted likewise. A percentage is null where the mean size is within the margin. Agreement between methods doesn't show that they're right.", "quantities": [{"quantity": "barrier for hopping, in the easiest direction, in eV", "methods_and_checks": ["Plane-wave PAW in the DFT code. Sites and paths were searched on a learned potential that was corrected to each member's first method, and were converged in every semilocal one, while any hybrid's values are single points. A barrier for hopping is the highest saddle on the lowest route that was found from the adatom's lowest site to a copy of it, less that site's energy. On flat faces, mostly of metals, r²SCAN+rVV10's barriers have a median error of 26% against 87 measurements, which misses our mark of 20%."], "members": [{"member": "Mo(211)", "note": "Its own record lists a doubt.", "r²SCAN+rVV10": 0.655, "PBEsol": 0.659, "RPBE": 0.677}, {"member": "W(211)", "note": "Its own record lists a doubt.", "PBEsol": 0.829, "r²SCAN+rVV10": 0.874, "RPBE": 0.85}], "agreement": {"margin": 0.02, "all methods": {"on_each_member's_sign": {"agree": 2, "disagree": 0}, "on_each_pair's_order": {"agree": 1, "disagree": 0}}, "PBEsol against r²SCAN+rVV10": {"on_each_member's_sign": {"agree": 2, "disagree": 0}, "on_each_pair's_order": {"agree": 1, "disagree": 0}, "mean_difference": -0.0205, "mean_absolute_difference_as_percent_of_the_mean_size": 3.2, "mean_absolute_difference_in_changes_between_members_as_percent_of_their_mean_size": 22.4}, "RPBE against r²SCAN+rVV10": {"on_each_member's_sign": {"agree": 2, "disagree": 0}, "on_each_pair's_order": {"agree": 1, "disagree": 0}, "mean_difference": -0.001, "mean_absolute_difference_as_percent_of_the_mean_size": 3.0, "mean_absolute_difference_in_changes_between_members_as_percent_of_their_mean_size": 21.0}}}, {"quantity": "barrier for hopping, in any other direction, in eV", "methods_and_checks": ["Plane-wave PAW in the DFT code. Sites and paths were searched on a learned potential that was corrected to each member's first method, and were converged in every semilocal one, while any hybrid's values are single points. A barrier for hopping is the highest saddle on the lowest route that was found from the adatom's lowest site to a copy of it, less that site's energy. On flat faces, mostly of metals, r²SCAN+rVV10's barriers have a median error of 26% against 87 measurements, which misses our mark of 20%."], "members": [{"member": "Mo(211)", "note": "Its own record lists a doubt.", "r²SCAN+rVV10": 1.11, "PBEsol": 1.106, "RPBE": 1.034}, {"member": "W(211)", "note": "Its own record lists a doubt.", "PBEsol": 1.163, "r²SCAN+rVV10": 1.204, "RPBE": 1.094}], "agreement": {"margin": 0.02, "all methods": {"on_each_member's_sign": {"agree": 2, "disagree": 0}, "on_each_pair's_order": {"agree": 1, "disagree": 0}}, "PBEsol against r²SCAN+rVV10": {"on_each_member's_sign": {"agree": 2, "disagree": 0}, "on_each_pair's_order": {"agree": 1, "disagree": 0}, "mean_difference": -0.0225, "mean_absolute_difference_as_percent_of_the_mean_size": 1.9, "mean_absolute_difference_in_changes_between_members_as_percent_of_their_mean_size": 39.4}, "RPBE against r²SCAN+rVV10": {"on_each_member's_sign": {"agree": 2, "disagree": 0}, "on_each_pair's_order": {"agree": 1, "disagree": 0}, "mean_difference": -0.093, "mean_absolute_difference_as_percent_of_the_mean_size": 8.0, "mean_absolute_difference_in_changes_between_members_as_percent_of_their_mean_size": 36.2}}}, {"quantity": "adsorption energy, in eV", "methods_and_checks": ["Plane-wave PAW in the DFT code. Sites and paths were searched on a learned potential that was corrected to each member's first method, and were converged in every semilocal one, while any hybrid's values are single points. An adsorption energy is from the clean slab and the free atom, and is negative where the atom binds. Against 26 measured adsorption energies of metal atoms, nearly all on metals, r²SCAN+rVV10's median error is 26% (0.53 eV; always guessing the measured median gives 15%), and it binds too strongly in 21. That misses our mark of 10%."], "members": [{"member": "Mo(211)", "note": "Its own record lists a doubt.", "r²SCAN+rVV10": -6.43, "PBEsol": -7.084, "RPBE": -6.222}, {"member": "W(211)", "note": "Its own record lists a doubt.", "PBEsol": -7.219, "r²SCAN+rVV10": -6.611, "RPBE": -6.365}], "agreement": {"margin": 0.02, "all methods": {"on_each_member's_sign": {"agree": 2, "disagree": 0}, "on_each_pair's_order": {"agree": 1, "disagree": 0}}, "PBEsol against r²SCAN+rVV10": {"on_each_member's_sign": {"agree": 2, "disagree": 0}, "on_each_pair's_order": {"agree": 1, "disagree": 0}, "mean_difference": -0.631, "mean_absolute_difference_as_percent_of_the_mean_size": 9.7, "mean_absolute_difference_in_changes_between_members_as_percent_of_their_mean_size": 25.4}, "RPBE against r²SCAN+rVV10": {"on_each_member's_sign": {"agree": 2, "disagree": 0}, "on_each_pair's_order": {"agree": 1, "disagree": 0}, "mean_difference": 0.227, "mean_absolute_difference_as_percent_of_the_mean_size": 3.5, "mean_absolute_difference_in_changes_between_members_as_percent_of_their_mean_size": 21.0}}}]}